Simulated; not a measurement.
{"formula": "Mg2NiIrGe2", "space_group": "Ibam", "property": "electric field gradients and quadrupole couplings", "method": {"name": "r²SCAN", "program": "our DFT code", "known_error": "These runs use's own PAW data, which differ from the ground state's."}, "notes": ["The gradients are for atoms at rest. Vzz is the tensor's principal value of largest size. A coupling is the size of eQVzz/h, for the isotope's tabulated quadrupole moment Q (Stone, IAEA, INDC(NDS)-0833, 2021).", "Spin–orbit coupling is left out, which can move the gradients at and beside Ir. In our tests it moved some heavy elements' by next to nothing, and Bi's in Bi₂Se₃ by over half."], "caution": "Some of these results are doubtful; see the notes after them.", "structure": {"cell": {"a": 5.546, "b": 12.32, "c": 5.749}, "sites": [["Mg", "8j", 0.2463, 0.3416, 0], ["Ni", "4a", 0, 0, 0.25], ["Ir", "4b", 0.5, 0, 0.25], ["Ge", "8j", 0.237, 0.1181, 0]], "relaxed_in": "r²SCAN", "starting_structure": "a calculated one from the Alexandria database"}, "values": {"sites": {"Mg": {"Vzz_1e21_V_per_m2": -1.49, "asymmetry": 0.09, "isotope": "25Mg", "quadrupole_coupling_size_MHz": 7.17, "highest_NQR_line_MHz": 2.15}, "Ni": {"Vzz_1e21_V_per_m2": -1.4, "asymmetry": 0.84, "isotope": "61Ni", "quadrupole_coupling_size_MHz": 5.49, "highest_NQR_line_MHz": 3.05}, "Ir": {"Vzz_1e21_V_per_m2": -5.37, "asymmetry": 0.73, "Vzz_axis": "along c", "isotope": "191Ir", "quadrupole_coupling_size_MHz": 106, "highest_NQR_line_MHz": 57.5}, "Ge": {"Vzz_1e21_V_per_m2": -4.74, "asymmetry": 0.2, "isotope": "73Ge", "quadrupole_coupling_size_MHz": 22.5, "highest_NQR_line_MHz": 3.73}}}, "ground_state": {"method": "r²SCAN", "program": "our DFT code", "energy_above_hull_meV_per_atom": 48, "magnetic_order": "none"}, "notes_on_the_results": {"notes": ["By Löwdin's projections in our DFT code, Ir's d orbitals hold 8.25 electrons, and dxy + dx²−y² − (dxz + dyz)/2 − dz² is +0.09, with z along the axis of Vzz. These counts move charge from anions to cations, so they compare only between sites with like neighbours, and to about 0.03 electron. A positive imbalance makes Vzz more positive, but uneven p orbitals, which aren't counted, often outweigh it.", "The gradient at Ir is less sure than the known error says.", "The gradient at Ni is less sure than the known error says. In our repeats of gradients over 0.3 × 10²¹ V/m² that passed our other checks, our DFT code's and VASP's sizes differed by over a quarter at 17 of 48 sites of Ni, against 4% of the sites of most other elements.", "At Mg, Ni and Ge, a coarser mesh of k-points may change the gradient by up to a quarter, or by 0.04 × 10²¹ V/m² where it is small.", "Where the asymmetry is near 1, Vzz's sign and axis say little."]}, "run_times": {"this_property": ["Our DFT code, r²SCAN single point with electric field gradients (12 atoms, 972 k-points): 62 s on 4 vCPUs (Intel Xeon).", "Our DFT code, r²SCAN single point with electric field gradients on a coarser k-mesh as a check (12 atoms, 480 k-points): 74 s on 4 vCPUs (Intel Xeon).", "Our DFT code, r²SCAN single point (12 atoms, 480 k-points): 18 s on 16 vCPUs (AMD EPYC).", "Together these used 14 vCPU-minutes."]}}